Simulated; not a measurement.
{"formula": "LiSbF4", "space_group": "P2_13", "property": "orbital make-up of the electronic states", "method": {"name": "r²SCAN, with Löwdin's projections of the states", "program": "our DFT code", "known_error": "In our tests on 61 crystals, our DFT code and VASP agreed within 0.05 eV on a centre and 1 point on a share nine times in ten, but another choice of orbitals often changes a share by 10 to 60% of itself, and typically moves a centre by 0.1 eV, or by 0.3 for an early metal's d and 0.7 for a metal's p."}, "notes": ["Our DFT code projects the states on free atoms' orbitals, made orthogonal by Löwdin's method, and our own script averages over energy, so counts and shares are approximate.", "A shell's centre is the mean energy of the middle 80% of its filled states, over all its element's atoms, and its marks are the means around their 10% and 90% points. Its count includes its share of the bonds, so a formally empty shell has one too.", "What a shell has below the lowest energy that is counted, as in the 2s bands of N, O and F, is left out, so its count can be short.", "Energies are from the valence-band top, and states are counted down to −12 eV, or −17 for Sb 5s. A shell may have gaps between its marks, so its centre is a mean and needn't be a level. Weight in a distant band can pull a mark far out, and the centre too.", "The shares of the highest filled and the lowest empty state are means over any states that are degenerate with them. Those within 0.3 eV can differ, since a flatter band nearby can outweigh that state.", "The rest of the states lies in shells that aren't named, such as most elements' outer s, or in no orbital, as between the atoms. Most metals' empty p shells aren't projected on, so their neighbours' counts and shares take in part of that weight.", "These states are calculated without spin–orbit coupling, which would split Sb 5p.", "The remaining notes are on the crystal's structure and ground state.", "The gap of a halide in r²SCAN is typically 25 to 35% too narrow, by our tests."], "caution": "The crystal's structure or ground state is in some doubt; see the notes after the results.", "structure": {"cell": {"a": 6.845}, "sites": [["Li", "4a", 0.0837, 0.0837, 0.0837], ["Sb", "4a", 0.3999, 0.3999, 0.3999], ["F", "4a", 0.928, 0.928, 0.928], ["F", "12b", 0.039, 0.6252, 0.1806]], "relaxed_in": "r²SCAN", "starting_structure": "a calculated one from the Materials Project"}, "values": {"filled_shells": {"Sb 5s": {"electrons_per_atom": 1.6, "centre_eV": -4.81, "lower_mark_eV": -8.0, "upper_mark_eV": -0.1}, "Sb 5p": {"electrons_per_atom": 1.2, "centre_eV": -3.57, "lower_mark_eV": -4.8, "upper_mark_eV": -0.2}, "F 2p": {"electrons_per_atom": 5.7, "centre_eV": -3.02, "lower_mark_eV": -5.1, "upper_mark_eV": -1.7}}, "shares_within_0.3_eV_of_the_valence_band_top_percent": {"F 2p": 54, "Sb 5s": 32, "Sb 5p": 13, "the rest": 1}, "shares_within_0.3_eV_of_the_conduction_band_bottom_percent": {"Sb 5p": 71, "F 2p": 13, "the rest": 15}, "shares_of_the_highest_filled_state_percent": {"F 2p": 53, "Sb 5s": 33, "Sb 5p": 13, "the rest": 1}, "shares_of_the_lowest_empty_state_percent": {"Sb 5p": 69, "F 2p": 13, "Sb 5s": 1, "the rest": 18}}, "ground_state": {"method": "r²SCAN", "program": "our DFT code", "energy_above_hull_meV_per_atom": 0, "magnetic_order": "none"}, "notes_on_the_results": {"notes": ["The remaining notes are on the crystal's structure and ground state.", "Learned potentials relaxed some other structures of this formula and put them higher, and DFT didn't calculate them, so one may still be lower."]}, "run_times": {"this_property": ["Our DFT code, r²SCAN single point with density of states (24 atoms, 4×4×4 k-mesh, 8×8×8 k-mesh for the density of states): 25 s on 16 vCPUs (AMD EPYC)."]}}